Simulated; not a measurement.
{"formula": "BaLaCuS3", "space_group": "Pnma", "property": "lattice thermal conductivity", "of": {"temperature_K": 600}, "method": {"name": "the phonons' Boltzmann equation with three-phonon, four-phonon and isotope scattering, and wave-like tunnelling between branches, on forces from r²SCAN", "program": "The DFT code, phono3py 4.13 and FourPhonon 1.3, with our own scripts for the force constants", "known_error": "In our tests near 300 K, some in PBEsol, crystals that were too anharmonic for this method or had imaginary modes came out at 0.3 to 4 times the measured value."}, "notes": ["The crystal is taken as perfectly ordered, and any mixing of its elements on one kind of site, as in a solid solution, would usually lower the conductivity, and greatly if their masses differ widely.", "Wavevectors q are in the reciprocal axes of the conventional cell.", "The remaining notes are on the crystal's structure and ground state.", "r²SCAN puts Cu's and Ag's filled d levels too high, so such a compound's gap is typically 0.6 to 1.1 eV too narrow, and can close."], "caution": "Some of these results are doubtful; see the notes after them.", "structure": {"cell": {"a": 11.365, "b": 4.244, "c": 11.833}, "sites": [["Ba", "4c", 0.183, 0.25, 0.0086], ["La", "4c", 0.011, 0.25, 0.6814], ["Cu", "4c", 0.2533, 0.25, 0.2918], ["S", "4c", 0.1124, 0.25, 0.4402], ["S", "4c", 0.2747, 0.25, 0.7055], ["S", "4c", 0.4483, 0.25, 0.3497]], "relaxed_in": "r²SCAN", "starting_structure": "a calculated one from the Materials Project"}, "values": {"conductivity_W_per_m_K": null}, "ground_state": {"method": "r²SCAN", "program": "dft", "energy_above_hull_meV_per_atom": 0, "magnetic_order": "none"}, "notes_on_the_results": {"notes": ["The conductivity isn't settled, since at 600 K the calculated widths of its phonons are on average 8.4% of their frequencies, and we trust this perturbation theory only up to 8%. The fitted force constants give no imaginary phonon.", "The solution itself came to 1.03 W/(m K), as a mean over directions. That and the figures below may be far off, and count as no values. In our tests, crystals that were too anharmonic mostly came out at 0.4 to 0.9 times their measured conductivities, but CuI at 4 times. The force constants were fitted to the forces in 58 randomly displaced supercells, with Born charges found by perturbation theory with r²SCAN.", "By direction, the solution came to 0.98 W/(m K) along a, 1.17 along b and 0.95 along c.", "The heat capacity is 1.72 MJ/(m³ K). In displacements as large as classical thermal motion's, the cubic forces are 28% of the harmonic ones. The strongest bonds set that figure, which says little of a loosely held atom. Over all the modes, most of which carry little heat, the phonons' widths are on average 8.4% of their frequencies. Four-phonon collisions make 11% of the scattering of those that carry the heat.", "Half of the heat is carried by phonons below 42 cm⁻¹, and nine tenths below 95, in a spectrum that reaches 297 and whose widest gap runs from 143 to 171. Half is carried by free paths of over 13 nm, in modes that hold 0.70% of the heat capacity. Half is carried by phonons that are faster than 2.4 km/s, and half by those that live longer than 4.6 ps. These medians follow whichever modes still carry the heat, so more scattering can raise them.", "By frequency, 45% of the heat is carried below 40 cm⁻¹, and from there, in steps of 20 cm⁻¹, the shares are 29, 12, 4, 3 and 3%, with 3% above 140. By branch, counted from the lowest at each wavevector, the first 6 carry 23, 19, 25, 5, 6 and 2%, and the other 66 together 21%.", "These are the 8 modes with the largest shares of the heat on this mesh of 275 wavevectors, each with its number of equivalent wavevectors, its frequency, speed and lifetime, and their joint share: branch 3 at q = (1/5, 1/11, 0), ×4, 42 cm⁻¹, 4.3 km/s, 8.8 ps, 3.8%; branch 3 at q = (1/5, 0, 1/5), ×4, 38 cm⁻¹, 4.4 km/s, 8.8 ps, 3.5%; branch 3 at q = (1/5, 0, 0), ×2, 27 cm⁻¹, 4.5 km/s, 13 ps, 3.1%; branch 3 at q = (0, 0, 1/5), ×2, 24 cm⁻¹, 4.2 km/s, 16 ps, 3.0%; branch 3 at q = (1/5, 1/11, 1/5), ×8, 50 cm⁻¹, 4.0 km/s, 4.5 ps, 2.8%; branch 3 at q = (0, 1/11, 0), ×2, 33 cm⁻¹, 4.5 km/s, 6.6 ps, 2.1%; branch 1 at q = (1/5, 1/11, 1/5), ×8, 25 cm⁻¹, 2.4 km/s, 8.6 ps, 2.0%; branch 3 at q = (0, 1/11, 1/5), ×4, 43 cm⁻¹, 4.5 km/s, 4.2 ps, 2.0%. The modes nearest Γ also stand for the longer waves that the mesh misses, so their shares, and those of the lowest frequencies, depend on the mesh.", "It would be 10% higher without four-phonon scattering, the same with one isotope of each element, and the same by relaxation times, which treat every collision as resisting the flow. Tunnelling between modes gives 26% of it, or 0.27 W/(m K), which is left out of the shares of the heat above. Our own correction for the longest sound waves, which phono3py's mesh samples poorly, gives 11% of the conductivity. In grains of 100 nm, whose walls scatter every phonon, it is 0.90 W/(m K), or 87% as much. Of the heat in those grains, tunnelling aside, half is carried below 45 cm⁻¹ and nine tenths below 106, and the lowest three branches carry 61%. With the bulk crystal's tunnelling, the conductivity within such a grain is 0.84 W/(m K) along a, 1.04 along b and 0.83 along c. Tunnelling isn't calculated again for the mean values without four-phonon scattering, with one isotope of each element and in grains, but is held at 0.27 W/(m K).", "By the fitted force constants, the lowest optical mode at Γ is 60 cm⁻¹, moving the atoms mostly along b, with 49% of its kinetic energy on Ba, 39% on Cu and 10% on S; and the lowest mode of the waves that double the cell, at q = (1/2, 0, 0), is 36 cm⁻¹, moving the atoms mostly along b, with 32% of its kinetic energy on La, 32% on Ba, 19% on S and 17% on Cu. Under 40 cm⁻¹ the fit can be off by tens of cm⁻¹, and can hide a weak instability.", "At 600 K its phonons are strongly damped. Heat then also shifts their frequencies, which is left out, and can change the value by a third or more.", "A separate calculation of its harmonic spectrum, by frozen waves, found no imaginary mode at its own wavevectors."]}, "run_times": {"this_property": ["Drawing of randomly displaced supercells: 2 s on 4 vCPUs (AMD EPYC).", "r²SCAN single point, 62 runs: from 18 s (72 atoms, 4 k-points) to 90 s (120 atoms, 2×2×2 k-mesh) on 16 vCPUs (AMD EPYC), summing to 44 min.", "r²SCAN DFPT permittivity and Born charges with their ground state (24 atoms, 40 k-points, further k-points of its own for the field's response): 94 s on 16 vCPUs (AMD EPYC).", "phono3py and FourPhonon, phonon Boltzmann transport with three-phonon scattering and randomly sampled four-phonon processes, after a fit of force constants to given forces (24 atoms, 275 three-phonon q-points): 3.9 min on 16 vCPUs (AMD EPYC).", "Together these used 13 vCPU-hours."]}}